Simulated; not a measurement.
{"formula": "ScSbSe3", "space_group": "P2_1/m", "property": "point defect", "of": {"defect": "F on Se's site", "site": ["Se", "2e", 0.0876, 0.25, 0.8323]}, "method": {"name": "r²SCAN+rVV10 supercell at one k-point, searched from several starting structures in PBEsol, corrected for its size, and set against HSE06's band edges", "program": "VASP 6.6.1, with our DFT code for the band edges and the permittivity, and pydefect 0.10.1 for the correction", "known_error": "Twenty donors' levels were 0.15 eV from measured ones on average, but the seven deeper than 0.1 eV were 0.4 off and the worst 1.4; formation energies were 0.5 eV off for Schottky and Frenkel pairs, nearly all in halides, and a like calculation of neutral oxygen vacancies was 0.8 eV off."}, "notes": ["Charges from +1 to −1 were calculated, in a supercell of 50 atoms whose images lie 10.5 Å apart. There, at one mean-value k-point, away from Γ, VASP relaxed 13 defect structures with PBEsol, and then, with r²SCAN+rVV10, the best at each charge that the defect held. A relaxation stops, often at its first step in the second functional, once it is predicted to gain under 4 meV more in the first or 8 meV in the second, and that gain is counted. One that runs out of steps may have up to 50 meV left. The size correction (after Kumagai and Oba) uses a static permittivity of 8 to 26 by axis. Of three sites it is on the one that is lowest at a charge of +1, by 0.39 and 0.39 eV in PBEsol. Its other charges were started only there, and on another site its levels may differ.", "F₂ is taken as no richer than at 1000 K and 1 bar, and all else is at 0 K.", "The remaining notes are on the crystal's structure and ground state.", "Without spin–orbit coupling, a narrow gap in r²SCAN+rVV10 of a compound of Sb, Te, Hg or Tl can be too wide as well as too narrow."], "caution": "Some of these results are doubtful; see the notes after them.", "values": {"host_band_gap_eV": 1.13, "stable_charges": [1, 0, -1], "transition_levels": [{"charges": "+1/0", "above_valence_band_eV": 0.43, "below_conduction_band_eV": 0.7}, {"charges": "0/-1", "above_valence_band_eV": 1.03, "below_conduction_band_eV": 0.1}], "formation_energy_with_fermi_level_at_valence_band_top_eV": {"+1": 0.85, "0": 1.28, "-1": 2.31}, "formation_energy_with_fermi_level_in_mid_gap_eV": 1.28, "growth_for_these_energies": {"favours_the_defect": "most", "chemical_potentials_from_elements_at_0_K_eV": {"F": -4.3, "Se": -0.48}, "in_equilibrium_with": ["the phases into which the crystal would decompose, in its place", "elemental Sb", "solid Sb₂Se₃ from the Materials Project", "solid Sc₂Se₃ from the Materials Project", "solid ScF₃ from the Materials Project"]}, "unpaired_electrons": {"+1": 0, "0": 1, "-1": 0}}, "structure": {"cell": {"a": 7.007, "b": 3.888, "c": 9.657, "beta": 89.94}, "sites": [["Sc", "2e", 0.0688, 0.25, 0.326], ["Sb", "2e", 0.4195, 0.25, 0.7017], ["Se", "2e", 0.0876, 0.25, 0.8323], ["Se", "2e", 0.397, 0.25, 0.1587], ["Se", "2e", 0.7772, 0.25, 0.5095]], "relaxed_in": "r²SCAN+rVV10", "starting_structure": "a calculated one from the Alexandria database"}, "ground_state": {"method": "r²SCAN+rVV10", "program": "our DFT code", "energy_above_hull_meV_per_atom": 27, "magnetic_order": "none"}, "notes_on_the_results": {"notes": ["Aligned by the mean electrostatic potential, HSE06's valence-band top lies 0.10 eV below r²SCAN+rVV10's, and its conduction-band bottom 0.26 eV above r²SCAN+rVV10's, whose gap is 0.78 eV with the supercell's settings. These values leave out spin–orbit coupling, which narrows the ground state's gap by 0.04 eV. Unless it is said below, a deep level stays put while those edges move, so its depth changes by that edge's shift.", "At a charge of +1, it has 2 Sc at 2.08 Å, where Se had 1 Sb at 2.64 Å and 2 Sc at 2.71 Å (of which 1 Sb is now 3.23 Å away), and lies 0.9 Å off the site. At a charge of 0, with one unpaired electron and 67% of the atoms' spin on one Sb, it has 2 Sc at 2.08 Å, where Se had 1 Sb at 2.64 Å and 2 Sc at 2.71 Å (of which 1 Sb is now 3.12 Å away), and lies 1.0 Å off the site. At a charge of −1, it has 2 Sc at 2.06 Å, where Se had 1 Sb at 2.64 Å and 2 Sc at 2.71 Å (of which 1 Sb is now 3.41 Å away), and lies 1.2 Å off the site.", "These energies put the crystal 27 meV per atom above its competing phases of other formulas, which is within the functional's error, so it is taken as level with them, which narrows the chemical potentials' range or fixes them.", "At a charge of +1 the defect can capture an electron from the conduction-band bottom, which frees 0.70 eV. Its luminescence isn't settled, since with the atoms held the charge of 0 didn't stay on the defect, so these numbers are only for information. The atoms then move, by 6.3 amu^½ Å in mass-weighted distance, and give 0.67 eV to phonons, so the emission peaks at 0.04 eV. Of that relaxation, 0.05 eV is the correction for the cell's size, mostly for the ions' polarisation beyond it. The motion and its forces are only those within the cell. By the forces that set off that motion, the phonons' mean energy is 6 meV, and so the Huang–Rhys factor is 112. That makes the band 0.15 eV wide at half its height in the cold, and 0.44 eV at 300 K. The two states' parabolas cross 0.00 eV up, which is the classical barrier to capture without light. Any error in HSE06's gap passes into these energies.", "The level (0/−1) lies inside r²SCAN's own conduction band, and would leave the gap if it moved with that edge to HSE06's. The level (0/−1) lies so near the conduction-band bottom that the charge −1 may not be stable. Only the nearest neighbours are listed, so longer bonds may be left out."]}, "run_times": {"this_property": ["Our DFT code, r²SCAN single point, 2 runs (10 atoms): 7 s (36 k-points) and 13 s (144 k-points) on 4 vCPUs (AMD EPYC).", "Our DFT code, r²SCAN single point with band energies (10 atoms, 96 k-points, bands at 139 k-points): 12 s on 16 vCPUs (AMD EPYC).", "Our DFT code, r²SCAN single point with band energies, 2 runs (10 atoms): 13 s (72 k-points, bands at 4 k-points) and 18 s (96 k-points, bands at 40 k-points) on 4 vCPUs (AMD EPYC).", "Our DFT code, HSE06 single point with band energies (10 atoms, 72 k-points, bands at 2 k-points): 2.9 min on 16 vCPUs (AMD EPYC).", "Our DFT code, r²SCAN DFPT Γ-point phonons, permittivity and Born charges with their ground state (10 atoms, 96 k-points, further k-points of its own for the field's response): 82 s on 16 vCPUs (AMD EPYC).", "pydefect, finite-size charge corrections, 19 runs: 2 to 4 s each on 4 vCPUs, summing to 42 s.", "Its runs, timed or not, include those on the perfect crystal, and any on an element, but not those behind its hull of competing phases."]}}